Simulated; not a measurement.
{"formula": "K2UTe2Se", "space_group": "C2/m", "property": "band gap", "method": {"name": "HSE06, without phonons or spin–orbit coupling", "program": "dft", "known_error": "We have no test on such magnets, and in our tests on four magnetic dioxides of actinides HSE06 missed the measured gap by 0.3 eV on average."}, "notes": ["The least direct gap is taken within one spin.", "HSE06's band edges were sought on its k-mesh, at points where the ground state's bands lie at or near their edges, and where its own levels pointed to a narrower gap. So a place that symmetry doesn't fix is usually taken from those bands, and is only rough.", "HSE06 with spin–orbit coupling isn't set up here for magnets.", "Spin–orbit coupling, which is left out, splits a partly filled f shell, and may change this gap markedly.", "Coordinates of k are in the reciprocal axes of the conventional cell.", "The remaining notes are on the crystal's structure and ground state.", "A partly filled 5f shell has several states in r²SCAN, and a calculation can end in one that is up to 0.1 eV per atom above the lowest, with another gap and another ranking of the magnetic orders. In our tests, r²SCAN's volumes for metals with moments on uranium ran from 4% too small to 7% too large.", "DFT can miss strong correlation in the 5f bands of uranium, so the real states at the Fermi level may be quite different.", "The ground state's two gaps alone don't show whether spin–orbit coupling has inverted the bands.", "r²SCAN+rVV10 can give a metal moments that are too large, or that the real one lacks, and can choose the wrong order."], "caution": "The crystal's structure or ground state is in some doubt; see the notes after the results.", "structure": {"cell": {"a": 7.893, "b": 13.492, "c": 8.248, "beta": 108.22}, "sites": [["K", "2a", 0, 0, 0], ["K", "2d", 0, 0.5, 0.5], ["K", "4g", 0, 0.3571, 0], ["U", "4h", 0, 0.1588, 0.5], ["Te", "8j", 0.2436, 0.185, 0.2755], ["Se", "4i", 0.1953, 0, 0.7019]], "relaxed_in": "r²SCAN+rVV10", "starting_structure": "a calculated one, made by putting other elements into a structure from the Materials Project or the Crystallography Open Database and relaxing it with the learned potential PET-OMat"}, "values": {"band_gap_eV": 1.95, "gap_type": "indirect", "valence_top_at": "zone-boundary point k = (0, 1, 0)", "conduction_bottom_at": "near k = (0, 0.5, 0.17)", "least_direct_gap_eV": 2.0, "least_direct_gap_at": "near k = (0, 0.5, 0.17)", "band_gap_with_spin_orbit_eV": null}, "ground_state": {"method": "r²SCAN+rVV10", "program": "dft", "energy_above_hull_meV_per_atom": 1, "band_gap_eV": 0.0, "band_gap_with_spin_orbit_eV": 0.08, "magnetic_order": "ferromagnetic", "kind_of_order_is_decided_in_this_method": false}, "notes_on_the_results": {"notes": ["At their nearest, the two edges' k-points lie 0.27 Å⁻¹ apart.", "Both edges belong to the majority spin.", "The structure was relaxed as a metal's, since r²SCAN+rVV10 leaves it no gap.", "The remaining notes are on the crystal's structure and ground state.", "The ground state's moments on uranium are the spins alone, without the orbital moments that spin–orbit coupling brings. The real moments on uranium, and their order, may be quite different, and in many such metals they vanish.", "The magnetic order is undecided, since an order that lay near or below parallel spins in rougher runs has no final run on this structure.", "The gap depends on the magnetic order: on the k-points of the final runs in r²SCAN+rVV10, an order with opposed spins at +18.7 meV per U has a gap of about 0.4 eV, where the given order has none.", "The ground state's bands, in r²SCAN+rVV10, touch or overlap only slightly, and that functional can close a real gap."]}, "run_times": {"this_property": ["HSE06 single point with band energies, 2 runs (12 atoms, 48 k-points, bands at 9 k-points, spin-polarised): 55 to 91 min each on 32 vCPUs (Intel Xeon).", "PBEsol+U single point, 2 runs (12 atoms, 8 k-points, spin-polarised): 20 s to 6.1 min each on 4 vCPUs (Intel Xeon).", "PBEsol+U search for the lowest filling of the orbitals (12 atoms, 8 k-points, spin-polarised, light settings): 5.8 min on 4 vCPUs (Intel Xeon).", "Together these used 79 vCPU-hours."]}}